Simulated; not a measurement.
{"formula": "PbBiO2(NO3)", "space_group": "Cm", "property": "electric field gradients and quadrupole couplings", "method": {"name": "r²SCAN+rVV10", "program": "dft", "known_error": "In our tests on 74 crystals, 83 quadrupole couplings of various elements lay typically 10% from the measured ones, and within 25% four times in five, though small ones can be far off."}, "notes": ["The gradients are for atoms at rest. Vzz is the tensor's principal value of largest size. A coupling is the size of eQVzz/h, for the isotope's tabulated quadrupole moment Q (Stone, IAEA, INDC(NDS)-0833, 2021, and for Bi arXiv:2503.19488). A site's number counts its element's sites in the structure's order. The gradients are calculated with harder PAW data than usual, which can change the gradients at elements other than Bi by about a tenth.", "Spin–orbit coupling is left out, which can move the gradients at and beside Pb and Bi. In our tests it moved some heavy elements' by next to nothing, and Bi's in Bi₂Se₃ by over half.", "The remaining notes are on the crystal's structure and ground state.", "Without spin–orbit coupling, a wide gap in r²SCAN+rVV10 of an oxide of Bi is typically within about 10% of the measured edge of absorption."], "caution": "Some of these results are doubtful; see the notes after them.", "values": {"sites": {"Pb": {"Vzz_1e21_V_per_m2": -12.9, "asymmetry": 0.39}, "Bi": {"Vzz_1e21_V_per_m2": -32.1, "asymmetry": 0.23, "Vzz_axis": "along b", "isotope": "209Bi", "quadrupole_coupling_size_MHz": 327, "highest_NQR_line_MHz": 54.3}, "N1": {"Vzz_1e21_V_per_m2": -0.56, "asymmetry": 0.45, "isotope": "14N", "quadrupole_coupling_size_MHz": 0.277, "highest_NQR_line_MHz": 0.239}, "N2": {"Vzz_1e21_V_per_m2": -0.59, "asymmetry": 0.37, "isotope": "14N", "quadrupole_coupling_size_MHz": 0.291, "highest_NQR_line_MHz": 0.245}, "O1": {"Vzz_1e21_V_per_m2": 20.5, "asymmetry": 0.89, "isotope": "17O", "quadrupole_coupling_size_MHz": 12.7, "highest_NQR_line_MHz": 3.42}, "O2": {"Vzz_1e21_V_per_m2": 20.5, "asymmetry": 0.9, "isotope": "17O", "quadrupole_coupling_size_MHz": 12.7, "highest_NQR_line_MHz": 3.41}, "O3": {"Vzz_1e21_V_per_m2": 21.1, "asymmetry": 0.87, "isotope": "17O", "quadrupole_coupling_size_MHz": 13.1, "highest_NQR_line_MHz": 3.53}, "O4": {"Vzz_1e21_V_per_m2": -3.2, "asymmetry": 0.98, "isotope": "17O", "quadrupole_coupling_size_MHz": 1.98, "highest_NQR_line_MHz": 0.525}, "O5": {"Vzz_1e21_V_per_m2": -3.03, "asymmetry": 0.97, "isotope": "17O", "quadrupole_coupling_size_MHz": 1.88, "highest_NQR_line_MHz": 0.499}, "O6": {"Vzz_1e21_V_per_m2": 21.2, "asymmetry": 0.86, "isotope": "17O", "quadrupole_coupling_size_MHz": 13.1, "highest_NQR_line_MHz": 3.55}}}, "structure": {"cell": {"a": 5.615, "b": 14.439, "c": 5.642, "beta": 90.1}, "sites": [["Pb", "4b", 0, 0.1593, 0], ["Bi", "4b", 0.0099, 0.326, 0.5002], ["N", "2a", -0.0059, 0, 0.4604], ["N", "2a", 0.5212, 0, 0.9575], ["O", "2a", 0.6669, 0, 0.7903], ["O", "2a", 0.826, 0, 0.3154], ["O", "4b", 0.077, 0.0755, 0.533], ["O", "4b", 0.2569, 0.2488, 0.2632], ["O", "4b", 0.2576, 0.2487, 0.7392], ["O", "4b", 0.4492, 0.0757, 0.0401]], "relaxed_in": "r²SCAN+rVV10", "starting_structure": "a guess, made by putting other elements into another crystal's structure, and relaxing or resizing it with learned potentials"}, "ground_state": {"method": "r²SCAN+rVV10", "program": "dft", "energy_above_hull_meV_per_atom": 0, "magnetic_order": "none"}, "notes_on_the_results": {"notes": ["By Löwdin's projections, Bi's p orbital along the axis of Vzz holds 0.66 electrons, and the two across it 0.51 each on average. These counts move charge from anions to cations, so they compare only between sites with like neighbours, and to about 0.03 electron. In our tests an imbalance of under 0.2 electron followed the gradient poorly.", "Where the asymmetry is near 1, Vzz's sign and axis say little."]}, "run_times": {"this_property": ["r²SCAN+rVV10 single point with electric field gradients (16 atoms, 192 k-points, 800 eV cutoff): 48 s on 16 vCPUs (AMD EPYC).", "r²SCAN+rVV10 single point (16 atoms, 192 k-points): 20 s on 16 vCPUs (AMD EPYC).", "Together these used 18 vCPU-minutes."]}}